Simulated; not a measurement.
{"formula": "NaCeSeS", "space_group": "R3m", "property": "relaxed structure and formation energy", "method": {"name": "r²SCAN+rVV10", "program": "dft"}, "notes": ["A learned potential took the relaxation's first steps, and DFT finished it. No distortion of lower symmetry was looked for, except any that an order of spins or orbitals brings, so the crystal may be unstable against one.", "The hull is built from a list of measured and predicted phases of these elements, in the same method. Most of those were relaxed by a learned potential and then loosely by DFT, which in a few left the potential's cell as it was.", "The formation energy is relative to bcc Na, fcc Ce, trigonal Se and orthorhombic S₈.", "Our list of phases has no other structure of this formula, so none was compared.", "r²SCAN leaves the 4f electron of trivalent Ce at the Fermi level, which can make an insulator a metal. A partly filled 4f shell has several states in r²SCAN, and a calculation can end in one that is up to 0.1 eV per atom above the lowest.", "r²SCAN+rVV10 can choose the wrong magnetic order, or give one to a crystal that really has none.", "The moment on Ce is the spin alone, without the orbital moment, which opposes the spin and is usually larger."], "caution": "Some of these results are doubtful; see the notes after them.", "values": {"formation_energy_eV_per_atom": -2.008, "energy_above_hull_meV_per_atom": 4, "cohesive_energy_eV_per_atom": 4.82, "band_gap_eV": 0.8, "gap_is_direct": false, "least_direct_gap_eV": 0.83, "density_g_per_cm3": 4.39, "volume_Å3_per_atom": 25.9, "magnetic_order": "ferromagnetic", "kind_of_order_is_decided_in_this_method": false, "net_moment_μB_per_formula_unit": 1.0, "dimensions_of_bonding": 3, "is_polar": true, "nearest_neighbours_Å": {"Ce–S": 2.86, "Ce–Se": 2.97, "Na–S": 2.99}, "neighbours": {"Na": "3 S at 2.99 Å and 3 Se at 3.01 Å [NaS₃Se₃ octahedron]", "Ce": "3 S at 2.86 Å and 3 Se at 2.97 Å [CeS₃Se₃ octahedron, angles 87 to 95°]", "Se": "3 Ce at 2.97 Å and 3 Na at 3.01 Å", "S": "3 Ce at 2.86 Å and 3 Na at 2.99 Å"}, "lowest_mixture_of_other_formulas": [{"formula": "NaCeS2", "space_group": "R-3m", "share_of_atoms": 0.5, "formation_energy_eV_per_atom": -2.076, "structure_is_from": "the Materials Project"}, {"formula": "NaCeSe2", "space_group": "R-3m", "share_of_atoms": 0.5, "formation_energy_eV_per_atom": -1.948, "structure_is_from": "the Materials Project"}], "energy_above_that_mixture_meV_per_atom": 4}, "structure": {"cell": {"a": 4.226, "c": 20.095}, "sites": [["Na", "3a", 0, 0, 0], ["Ce", "3a", 0, 0, 0.4944], ["Se", "3a", 0, 0, 0.2455], ["S", "3a", 0, 0, 0.7531]], "relaxed_in": "r²SCAN+rVV10", "before_relaxation": {"source": "a calculated one from the Alexandria database", "space_group": "R3m", "cell": {"a": 4.216, "c": 20.439}, "sites": [["Na", "3a", 0, 0, 0], ["Ce", "3a", 0, 0, 0.4939], ["Se", "3a", 0, 0, 0.2438], ["S", "3a", 0, 0, 0.7545]]}}, "notes_on_the_results": {"notes": ["The lowest orders that were compared lie within 1 meV per magnetic atom of each other, so in this method the crystal would order only below about 10 K, if at all, unless other pairs of spins couple more strongly.", "Through its 3 Se and 3 S, Na shares edges with 6 Na and 6 Ce, and corners with 6 Ce. Through its 3 Se and 3 S, Ce shares edges with 6 Na and 6 Ce, and corners with 6 Na.", "The magnetic order is undecided, since the lowest states are too close to rank with confidence.", "The gap depends on the order: in r²SCAN+rVV10 and on the same k-points, another state, with opposed spins and no net moment, has a gap that is 0.11 eV wider.", "The band gap is indirect, from a point near k = (0.33, 0.32, 0.11) to the zone-boundary point k = (0, 0.5, 1). Both edges of the gap belong to the majority spin. The least direct gap within one spin lies at the zone-boundary point k = (0, 0.5, 1). Here k is in the reciprocal axes of the conventional cell.", "Beside the open 4f shell of trivalent Ce, the gap in r²SCAN+rVV10 usually opens at the 4f levels, and one of this size was typically a third of HSE06's in our tests."], "on_the_method": {"known_error": "On compounds with a large volume per atom in our tests, it missed measured formation enthalpies by 0.06 eV per atom and volumes by 1.7% on average. Its competing phases and elements may have used any of our builds. Put on one zero, their energies agreed within 0.13 meV per atom in nine of ten, but about one magnetic run in fifty ended in another state."}}, "run_times": {"relaxation_and_ground_state": ["The learned potential PET-MAD, first guess at the structure, which DFT may not use (4 atoms): 16 s on 4 vCPUs (Intel Xeon).", "r²SCAN+rVV10 single point, 11 runs (spin-polarised): from 21 s (4 atoms, 108 k-points, light settings) to 2.3 min (8 atoms, 256 k-points) on 4 vCPUs (Intel Xeon), summing to 11 min.", "r²SCAN+rVV10 single point, 3 runs (16 atoms, spin-polarised): from 38 s (64 k-points, light settings) to 6.2 min (128 k-points) on 16 vCPUs (Intel Xeon), summing to 7.6 min.", "r²SCAN+rVV10 relaxation (4 atoms, 196 k-points, spin-polarised, 6 steps): 3.3 min on 4 vCPUs (Intel Xeon).", "r²SCAN+rVV10 single point (4 atoms, 108 k-points, light settings): 7 s on 4 vCPUs (Intel Xeon).", "r²SCAN+rVV10 single point with band energies (4 atoms, 512 k-points, bands at 151 k-points, spin-polarised): 38 s on 16 vCPUs (Intel Xeon).", "r²SCAN+rVV10 single point with band energies (4 atoms, 512 k-points, bands at 29 k-points, spin-polarised): 97 s on 4 vCPUs (Intel Xeon).", "Together these used 3.3 vCPU-hours."]}}